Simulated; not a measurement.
{"formula": "SrMgPdGa", "space_group": "R3m", "property": "electric field gradients and quadrupole couplings", "method": {"name": "r²SCAN", "program": "our DFT code", "known_error": "In our tests on 74 crystals, none a known magnet or with a U, 83 quadrupole couplings lay typically 10% from the measured ones, but small ones can be far off, and in four salts with nearly degenerate d orbitals Fe's Mössbauer splittings were mostly 1.6 to 3 times too large."}, "notes": ["The gradients are for atoms at rest. Vzz is the tensor's principal value of largest size. A coupling is the size of eQVzz/h, for the isotope's tabulated quadrupole moment Q (Stone, IAEA, INDC(NDS)-0833, 2021).", "The gradient at Pd is what is left of large parts that cancel. In our repeats of gradients over 0.3 × 10²¹ V/m² that passed our other checks, our DFT code's and VASP's sizes differed by over a quarter at 3 of 36 sites of Pd and 12 of 55 of Pt.", "The gradients are those of the magnetic state, whose order, uneven filling of the orbitals or slight distortion can give a site a gradient or an asymmetry that the structure's symmetry forbids. Where it makes a site's atoms differ, the largest is given. An NQR line leaves out the hyperfine field of that order, which would split it."], "caution": "Some of these results are doubtful; see the notes after them.", "structure": {"cell": {"a": 4.571, "c": 16.447}, "sites": [["Sr", "3a", 0, 0, 0], ["Mg", "3a", 0, 0, 0.4871], ["Pd", "3a", 0, 0, 0.8167], ["Ga", "3a", 0, 0, 0.1965]], "relaxed_in": "r²SCAN", "starting_structure": "a calculated one from the Alexandria database"}, "values": {"sites": {"Sr": {"Vzz_1e21_V_per_m2": -7.85, "asymmetry": 0.0, "isotope": "87Sr", "quadrupole_coupling_size_MHz": 57.9, "highest_NQR_line_MHz": 9.65}, "Mg": {"Vzz_1e21_V_per_m2": 3.46, "asymmetry": 0.0, "isotope": "25Mg", "quadrupole_coupling_size_MHz": 16.7, "highest_NQR_line_MHz": 5.0}, "Pd": {"Vzz_1e21_V_per_m2": 9.63, "asymmetry": 0.0, "isotope": "105Pd", "quadrupole_coupling_size_MHz": 154, "highest_NQR_line_MHz": 46.1}, "Ga": {"Vzz_1e21_V_per_m2": 4.21, "asymmetry": 0.0, "Vzz_axis": "along c", "isotope": "69Ga", "quadrupole_coupling_size_MHz": 17.4, "highest_NQR_line_MHz": 8.69}}}, "ground_state": {"method": "r²SCAN", "program": "our DFT code", "energy_above_hull_meV_per_atom": 70, "magnetic_order": "ferromagnetic"}, "notes_on_the_results": {"notes": ["By Löwdin's projections, Ga's p orbital along the axis of Vzz holds 0.97 electrons, and the two across it 0.96 each on average. These counts move charge from anions to cations, so they compare only between sites with like neighbours, and to about 0.03 electron. In our tests an imbalance of under 0.2 electron followed the gradient poorly.", "At Sr, Mg and Pd, a coarser mesh of k-points may change the gradient by up to a quarter, or by 0.04 × 10²¹ V/m² where it is small.", "The remaining notes are on the crystal's structure and ground state.", "DFT often gives a metal weak moments that the real one lacks, so this one's may not be real."]}, "run_times": {"this_property": ["Our DFT code, r²SCAN single point with electric field gradients, 2 runs (4 atoms, spin-polarised): 43 s (5,324 k-points) and 2.4 min (12,348 k-points) on 16 vCPUs (AMD EPYC).", "Our DFT code, r²SCAN single point (4 atoms, 2,560 k-points, spin-polarised): 44 s on 16 vCPUs (AMD EPYC).", "Together these used 62 vCPU-minutes."]}}